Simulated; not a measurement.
{"formula": "LaZrSb3", "space_group": "Pbcm", "property": "relaxed structure and formation energy", "method": {"name": "r²SCAN+rVV10", "program": "dft"}, "notes": ["A learned potential took the relaxation's first steps, and DFT finished it. No distortion of lower symmetry was looked for, except any that an order of spins or orbitals brings, so the crystal may be unstable against one.", "The values with spin–orbit coupling rest on a further run, with no atom moved. All the others leave it out.", "The hull is built from a list of measured and predicted phases of these elements, in the same method. Most of those were relaxed by a learned potential and then loosely by DFT, which in a few left the potential's cell as it was.", "In our tests the cohesive energies of 22 transition metals missed by 0.4 eV per atom on average, and a compound carries its elements' errors in proportion.", "The states at the Fermi level are averaged over about 0.1 eV.", "A label such as Sb1 counts that element's sites, in the structure's order.", "Our list of phases has no other structure of this formula, so none was compared."], "values": {"formation_energy_eV_per_atom": -0.938, "energy_above_hull_meV_per_atom": 76, "cohesive_energy_eV_per_atom": 4.66, "band_gap_eV": 0.0, "states_at_fermi_level_per_eV_per_atom": 0.42, "unenhanced_sommerfeld_coefficient_mJ_per_K2_per_mol_of_atoms": 0.99, "density_g_per_cm3": 7.01, "volume_Å3_per_atom": 28.21, "magnetic_order": "none", "formation_energy_with_spin_orbit_eV_per_atom": -0.941, "band_gap_with_spin_orbit_eV": 0.0, "states_at_fermi_level_with_spin_orbit_per_eV_per_atom": 0.42, "dimensions_of_bonding": 3, "is_polar": false, "nearest_neighbours_Å": {"Zr–Sb": 2.88, "Sb–Sb": 3.18, "La–Sb": 3.36}, "neighbours": {"La": "9 Sb at 3.36 to 3.44 Å", "Zr": "6 Sb (2 at 2.88, 2 at 2.92 and 2 at 2.98 Å) and 2 Zr at 3.22 Å", "Sb1": "4 Sb (2 at 3.18 and 2 at 3.22 Å) and 4 La (2 at 3.37 and 2 at 3.38 Å)", "Sb2": "2 Zr at 2.98 Å, 1 Sb at 3.21 Å and 4 La (1 at 3.39, 1 at 3.41 and 2 at 3.44 Å)", "Sb3": "4 Zr (2 at 2.88 and 2 at 2.92 Å), 1 Sb at 3.21 Å and 1 La at 3.36 Å"}, "shortest_distances_of_other_pairs_Å": {"La–Zr": 3.94}, "lowest_mixture_of_other_formulas": [{"formula": "La3ZrSb5", "space_group": "P6_3/mcm", "share_of_atoms": 0.6, "formation_energy_eV_per_atom": -1.25, "structure_is_from": "the Materials Project"}, {"formula": "ZrSb2", "space_group": "Pnnm", "share_of_atoms": 0.4, "formation_energy_eV_per_atom": -0.661, "structure_is_from": "the Materials Project"}], "energy_above_that_mixture_meV_per_atom": 76}, "structure": {"cell": {"a": 13.775, "b": 6.364, "c": 6.437}, "sites": [["La", "4d", 0.1817, 0.0107, 0.25], ["Zr", "4c", 0.5866, 0.25, 0], ["Sb", "4c", 0.9975, 0.25, 0], ["Sb", "4d", 0.2689, 0.5089, 0.25], ["Sb", "4d", 0.4196, 0.1241, 0.25]], "relaxed_in": "r²SCAN+rVV10", "before_relaxation": {"source": "a calculated one from the Alexandria database", "space_group": "Pbcm", "cell": {"a": 13.774, "b": 6.398, "c": 6.471}, "sites": [["La", "4d", 0.1813, 0.0101, 0.25], ["Zr", "4c", 0.5883, 0.25, 0], ["Sb", "4c", 0.9972, 0.25, 0], ["Sb", "4d", 0.2672, 0.5067, 0.25], ["Sb", "4d", 0.4194, 0.1266, 0.25]]}}, "notes_on_the_results": {"notes": ["The formation energy is relative to double hcp La, ω-Zr (lower in r²SCAN+rVV10 than its usual form) and rhombohedral Sb.", "No lower state came from starting with parallel or opposed spins."], "on_the_method": {"known_error": "On compounds with a large volume per atom in our tests, it missed measured formation enthalpies by 0.06 eV per atom and volumes by 1.7% on average. Its competing phases and elements may have used any of our builds. Put on one zero, their energies agreed within 0.13 meV per atom in nine of ten, but about one magnetic run in fifty ended in another state."}}, "run_times": {"relaxation_and_ground_state": ["The learned potential PET-MAD, first guess at the structure, which DFT may not use (20 atoms): 9 s on 4 vCPUs (AMD EPYC).", "r²SCAN+rVV10 single point (20 atoms, 18 k-points, spin-polarised): 42 s on 4 vCPUs (Intel Xeon).", "r²SCAN+rVV10 single point, 10 runs: from 11 s (20 atoms, 64 k-points, spin-polarised, light settings) to 73 s (40 atoms, 32 k-points, spin-polarised, light settings) on 16 vCPUs, summing to 5.8 min.", "r²SCAN+rVV10 relaxation, 2 runs (20 atoms, 6 steps): 53 s (64 k-points) and 77 s (168 k-points) on 16 vCPUs (Intel Xeon).", "r²SCAN+rVV10 single point with band energies (20 atoms, 72 k-points, bands at 102 k-points): 49 s on 16 vCPUs (Intel Xeon).", "r²SCAN+rVV10 single point with density of states (20 atoms, 75 k-points, 600-point k-mesh for the density of states): 40 s on 16 vCPUs (Intel Xeon).", "r²SCAN+rVV10+SOC single point with density of states (20 atoms, 75 k-points, 600-point k-mesh for the density of states): 75 s on 16 vCPUs (AMD EPYC).", "Together these used 2.9 vCPU-hours."]}}